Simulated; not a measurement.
{"formula": "Sc4Rh2PdCu", "space_group": "R-3m", "property": "Bader charges", "method": {"name": "r²SCAN, with Bader's analysis of the density", "program": "our DFT code", "known_error": "In our tests on over 100 crystals, our DFT code's and VASP's mean charges of an element differed by 0.01 e in the median, and by about 0.3 e at most, in perchlorates, where our DFT code's match a calculation with all the electrons."}, "notes": ["A Bader charge is not an oxidation state: in a salt it's usually smaller, and in an alloy it also counts how the atoms share the space.", "Our own script averages the atoms' charges, and gives any maximum of the density on a bond between two like atoms of a non-metal or metalloid to those atoms.", "Electrons between the atoms, as in an electride, count as an atom's unless the density has a maximum there."], "values": {"mean_charges_e": {"Sc": 1.56, "Rh": -1.86, "Pd": -1.48, "Cu": -1.04}, "mean_basin_volumes_Å3": {"Sc": 10.6, "Rh": 25.5, "Pd": 23.2, "Cu": 19.2}}, "structure": {"cell": {"a": 4.575, "c": 22.49}, "sites": [["Sc", "6c", 0, 0, 0.1258], ["Sc", "6c", 0, 0, 0.376], ["Rh", "6c", 0, 0, 0.2499], ["Pd", "3a", 0, 0, 0], ["Cu", "3b", 0, 0, 0.5]], "relaxed_in": "r²SCAN", "starting_structure": "a calculated one from the Alexandria database"}, "ground_state": {"method": "r²SCAN", "program": "our DFT code", "energy_above_hull_meV_per_atom": 14, "magnetic_order": "none"}, "run_times": {"this_property": ["Our DFT code, r²SCAN single point with Bader charges (8 atoms, 864 k-points): 16 s on 4 vCPUs (AMD EPYC)."]}}